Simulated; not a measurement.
{"formula": "Ba2GaSnP", "space_group": "P2_1/m", "property": "electronic permittivity and Born charges", "method": {"name": "HSE06 perturbation theory, with the ions held, on the structure from r²SCAN+rVV10", "program": "dft", "known_error": "In our tests of HSE06 on 19 crystals without moments, the electronic permittivity was typically 2% from the measured one, and at worst 35% too low."}, "notes": ["HSE06, or a U, can also open a gap in a crystal that is really a metal, and an insulator's response then doesn't apply to it.", "The structure's stability wasn't tested in HSE06.", "The remaining notes are on the crystal's structure and ground state.", "The ground state's two gaps alone don't show whether spin–orbit coupling has inverted the bands."], "caution": "Some of these results are doubtful; see the notes after them.", "structure": {"cell": {"a": 7.852, "b": 4.573, "c": 10.045, "beta": 107.56}, "sites": [["Ba", "2e", 0.1965, 0.25, 0.3975], ["Ba", "2e", 0.233, 0.25, 0.9675], ["Ga", "2e", 0.5208, 0.25, 0.7411], ["Sn", "2e", 0.6711, 0.25, 0.3001], ["P", "2e", 0.8254, 0.25, 0.8263]], "relaxed_in": "r²SCAN+rVV10", "starting_structure": "a calculated one from the Alexandria database"}, "values": {"electronic_permittivity": null, "refractive_index": null, "principal_refractive_indices": null, "birefringence": null, "reflectance_below_the_gap": null, "electronic_polarisability_Å3_per_formula_unit": null, "electronic_permittivity_tensor": null, "born_charges_e": null}, "ground_state": {"method": "r²SCAN+rVV10", "program": "dft", "energy_above_hull_meV_per_atom": 10, "magnetic_order": "none"}, "notes_on_the_results": {"notes": ["The numbers that follow are only as calculated, and are too unsure to count as results. The response to a field didn't converge with the k-points of our usual mesh, and no finer one was run.", "Electronic permittivity ε∞, with the ions held: 17.45 along b, and from 9.09 to 10.05 in the plane of a and c, with a mean of 12.19. Well below the gap and above the vibrations, the mean gives a refractive index of 3.492, and the birefringence is 1.163.", "Born charges in e, as means over directions: Ba1 +2.36, Ba2 +2.71 (principal values +2.25, +2.70 and +3.17), Ga +1.87 (principal values +0.03, +1.49 and +4.09), Sn −3.31 (principal values −5.38, −2.60 and −1.94), P −3.62 (principal values −4.68, −3.25 and −2.94).", "The crystal has no gap in r²SCAN+rVV10, and a separate run found one of 0.24 eV in HSE06. Band gap in HSE06, with spin–orbit coupling: 0.23 eV, against 0.24 eV without it. With it the least direct gap is 0.60 eV.", "Where the gap without exact exchange is narrow or closed, as it is here, HSE06's electronic permittivity can be far off.", "The remaining notes are on the crystal's structure and ground state.", "The ground state's bands, in r²SCAN+rVV10, touch or overlap only slightly, and that functional can close a real gap."]}, "run_times": {"this_property": ["HSE06 single point (10 atoms, 24 k-points): 15 s on 16 vCPUs (AMD EPYC).", "HSE06 DFPT permittivity and Born charges with their ground state (10 atoms, 24 k-points): 13 min on 32 vCPUs (Intel Xeon).", "Together these used 6.8 vCPU-hours."]}}